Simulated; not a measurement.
{"formula": "YAu11In", "space_group": "C2/m", "property": "relaxed structure and formation energy", "method": {"name": "r²SCAN", "program": "dft", "known_error": "On alloys and other crystals with few anions or none in our tests, it missed measured formation enthalpies by 0.05 eV per atom and volumes by 1.5% on average. Its competing phases and elements may have used any of our builds. Put on one zero, their energies agreed within 0.13 meV per atom in nine of ten, but about one magnetic run in fifty ended in another state."}, "notes": ["A learned potential took the relaxation's first steps, and DFT finished it. No distortion of lower symmetry was looked for, except any that an order of spins or orbitals brings, so the crystal may be unstable against one.", "The values with spin–orbit coupling rest on a further run, with no atom moved. All the others leave it out.", "The hull is built from a list of measured and predicted phases of these elements, in the same method. Most of those were relaxed by a learned potential and then loosely by DFT, which in a few left the potential's cell as it was.", "In our tests the cohesive energies of 22 transition metals missed by 0.4 eV per atom on average, and a compound carries its elements' errors in proportion.", "The states at the Fermi level are averaged over about 0.1 eV.", "A label such as Au1 counts that element's sites, in the structure's order.", "The formation energy is relative to hcp Y (ferromagnetic in r²SCAN, unlike the real metal; the moments lower that metal by about 40 meV per Y atom), fcc Au and tetragonal In.", "Our list of phases has no other structure of this formula, so none was compared."], "structure": {"cell": {"a": 5.579, "b": 12.93, "c": 7.487, "beta": 111.23}, "sites": [["Y", "2a", 0, 0, 0], ["Au", "2c", 0, 0, 0.5], ["Au", "4e", 0.25, 0.25, 0], ["Au", "8j", 0.0986, 0.3939, 0.2109], ["Au", "8j", 0.1617, 0.1722, 0.3345], ["In", "2d", 0, 0.5, 0.5]], "relaxed_in": "r²SCAN", "before_relaxation": {"source": "a guess, made by putting other elements into a known structure and scaling its cell", "space_group": "C2/m", "cell": {"a": 5.561, "b": 13.344, "c": 7.281, "beta": 109.68}, "sites": [["Y", "2a", 0, 0, 0], ["Au", "2c", 0, 0, 0.5], ["Au", "4e", 0.25, 0.25, 0], ["Au", "8j", 0.0845, 0.3944, 0.2212], ["Au", "8j", 0.1663, 0.1713, 0.3494], ["In", "2d", 0, 0.5, 0.5]]}}, "values": {"formation_energy_eV_per_atom": -0.207, "energy_above_hull_meV_per_atom": 78, "cohesive_energy_eV_per_atom": 3.6, "band_gap_eV": 0.0, "states_at_fermi_level_per_eV_per_atom": 0.32, "unenhanced_sommerfeld_coefficient_mJ_per_K2_per_mol_of_atoms": 0.75, "density_g_per_cm3": 15.64, "volume_Å3_per_atom": 19.36, "magnetic_order": "none", "formation_energy_with_spin_orbit_eV_per_atom": -0.21, "band_gap_with_spin_orbit_eV": 0.0, "states_at_fermi_level_with_spin_orbit_per_eV_per_atom": 0.32, "dimensions_of_bonding": 3, "is_polar": false, "nearest_neighbours_Å": {"Au–Au": 2.74, "Au–In": 2.78, "Y–Au": 3.23}, "neighbours": {"Y": "18 Au at 3.23 to 3.74 Å", "Au1": "2 In at 2.79 Å, 8 Au (4 at 2.84 and 4 at 2.85 Å) and 2 Y at 3.74 Å [icosahedron]", "Au2": "10 Au at 2.74 to 2.90 Å and 2 Y at 3.52 Å [icosahedron]", "Au3": "9 Au at 2.74 to 3.29 Å, 1 In at 2.78 Å and 2 Y at 3.42 and 3.46 Å [distorted icosahedron]", "Au4": "11 Au at 2.85 to 3.56 Å, 1 In at 2.89 Å and 1 Y at 3.23 Å", "In": "10 Au (4 at 2.78, 2 at 2.79 and 4 at 2.89 Å)"}, "shortest_distances_of_other_pairs_Å": {"Y–In": 3.77}, "lowest_mixture_of_other_formulas": [{"formula": "YAu6", "space_group": "P4_2/ncm", "share_of_atoms": 0.538, "formation_energy_eV_per_atom": -0.448, "structure_is_by_analogy": true}, {"formula": "Au5In", "space_group": "R32", "share_of_atoms": 0.462, "formation_energy_eV_per_atom": -0.095, "structure_is_from": "Alexandria"}], "energy_above_that_mixture_meV_per_atom": 78}, "notes_on_the_results": {"notes": ["No lower state came from starting with parallel spins."]}, "run_times": {"relaxation_and_ground_state": ["The learned potential PET-MAD, first guess at the structure, which DFT may not use (13 atoms): 9 s on 4 vCPUs (AMD EPYC).", "r²SCAN single point, 2 runs (13 atoms): 26 s (160 k-points, light settings) and 28 s (45 k-points, spin-polarised) on 4 vCPUs (Intel Xeon).", "r²SCAN single point, 3 runs (13 atoms): from 13 s (160 k-points, spin-polarised, light settings) to 26 s (384 k-points) on 16 vCPUs (Intel Xeon), summing to 52 s.", "r²SCAN relaxation (13 atoms, 160 k-points, 7 steps): 28 s on 16 vCPUs (Intel Xeon).", "r²SCAN single point with band energies (13 atoms, 192 k-points, bands at 294 k-points): 32 s on 16 vCPUs (Intel Xeon).", "r²SCAN single point with density of states (13 atoms, 80 k-points, 640-point k-mesh for the density of states): 23 s on 16 vCPUs (Intel Xeon).", "r²SCAN+SOC single point with density of states (13 atoms, 80 k-points, 640-point k-mesh for the density of states): 84 s on 16 vCPUs (Intel Xeon).", "Together these used 63 vCPU-minutes."]}}